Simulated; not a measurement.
{"formula": "Pd14AuTe", "space_group": "Amm2", "property": "orbital make-up of the electronic states", "method": {"name": "r²SCAN, with Löwdin's projections of the states", "program": "our DFT code", "known_error": "In our tests on 61 crystals, our DFT code and VASP agreed within 0.05 eV on a centre and 1 point on a share nine times in ten, but another choice of orbitals often changes a share by 10 to 60% of itself, and typically moves a centre by 0.1 eV, or by 0.3 for an early metal's d and 0.7 for a metal's p."}, "notes": ["Our DFT code projects the states on free atoms' orbitals, made orthogonal by Löwdin's method, and our own script averages over energy, so counts and shares are approximate.", "A shell's centre is the mean energy of the middle 80% of its filled states, over all its element's atoms, and its marks are the means around their 10% and 90% points. Its count includes its share of the bonds, so a formally empty shell has one too.", "Energies are from the Fermi level, and states are counted down to −12 eV, or −17 for Te 5s and Te 5p. A shell may have gaps between its marks, so its centre is a mean and needn't be a level. Weight in a distant band can pull a mark far out, and the centre too.", "Densities of states are of both spins, and are converged to about 5%, except beside narrow peaks and in dips. Those at the Fermi level are averaged over about 0.1 eV, so beside a steep edge they take in its tail.", "The rest of the states lies in shells that aren't named, such as most elements' outer s, or in no orbital, as between the atoms. Most metals' empty p shells aren't projected on, so their neighbours' counts and shares take in part of that weight.", "These states are calculated without spin–orbit coupling, which would split Au 5d and Te 5p."], "caution": "The crystal's structure or ground state is in some doubt; see the notes after the results.", "structure": {"cell": {"a": 9.094, "b": 5.783, "c": 9.452}, "sites": [["Pd", "2a", 0, 0, 0], ["Pd", "2a", 0, 0, 0.4964], ["Pd", "4c", 0.2447, 0, 0.6756], ["Pd", "4c", 0.2458, 0, 0.1792], ["Pd", "4d", 0, 0.249, 0.7484], ["Pd", "4e", 0.5, 0.2489, 0.6096], ["Pd", "8f", 0.249, 0.247, 0.9282], ["Au", "2b", 0.5, 0, 0.3575], ["Te", "2b", 0.5, 0, 0.8589]], "relaxed_in": "r²SCAN", "starting_structure": "a calculated one from the Alexandria database"}, "values": {"filled_shells": {"Pd 4d": {"electrons_per_atom": 9.3, "centre_eV": -2.41, "lower_mark_eV": -4.5, "upper_mark_eV": -0.5}, "Au 5d": {"electrons_per_atom": 9.7, "centre_eV": -4.36, "lower_mark_eV": -5.8, "upper_mark_eV": -1.6}, "Te 5s": {"electrons_per_atom": 1.7, "centre_eV": -12.58, "lower_mark_eV": -13.6, "upper_mark_eV": -3.0}, "Te 5p": {"electrons_per_atom": 3.7, "centre_eV": -5.67, "lower_mark_eV": -7.2, "upper_mark_eV": -1.6}}, "states_at_the_fermi_level_per_eV_per_atom": 1.17, "mean_states_per_eV_per_atom_in_ranges_from_the_fermi_level": {"−1.5 to 0 eV": 1.76, "−0.3 to 0 eV": 1.78, "0 to 0.3 eV": 0.83, "0 to 1.5 eV": 0.41}, "shares_at_the_fermi_level_percent": {"Pd 4d": 90, "Te 5p": 2, "Au 5d": 1, "the rest": 6}, "states_at_the_fermi_level_per_eV_per_atom_of_its_element": {"Pd 4d": 1.2, "Au 5d": 0.22, "Te 5s": 0.09, "Te 5p": 0.46}}, "ground_state": {"method": "r²SCAN", "program": "our DFT code", "energy_above_hull_meV_per_atom": 55, "magnetic_order": "ferromagnetic", "kind_of_order_is_decided_in_this_method": false}, "notes_on_the_results": {"notes": ["Within 1.5 eV of the Fermi level the density of states, per eV and atom and averaged over about 0.1 eV, is highest (2.15) at −0.35 eV. Within 1.5 eV of the Fermi level it is lowest (0.23) at +0.85 eV.", "The remaining notes are on the crystal's structure and ground state.", "The magnetic order is undecided, since the lowest states are too close to rank with confidence. DFT often gives a metal weak moments that the real one lacks, so this one's may not be real."]}, "run_times": {"this_property": ["Our DFT code, r²SCAN single point with density of states, 2 runs (16 atoms, 1,352-point k-mesh for the density of states, spin-polarised): 6.5 min (196 k-points) and 7.6 min (726 k-points) on 16 vCPUs (Intel Xeon)."]}}